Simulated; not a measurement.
{"material": "amorphous SiO₂/largely crystalline HfO₂ with an oxide layer of Ta, at 3.6×10¹⁴ cations/cm²", "family": "thinner and thicker dipole layers between amorphous silica and largely crystalline hafnia", "design": {"dopant": "Ta", "codopant": null, "share": 50, "cations": 4}, "added_cations_1e14_per_cm2": {"Ta": 3.63}, "method": "Learned potentials made this structure. NEP89 quenched the two films, and PET-MAD relaxed them, and then, with every mass set to 25 u, melted the middle of the stack at 5000 K, held it at 3200 K for 4.5 ps, cooled it to 1400 K in 9 ps and then to 100 K, and relaxed it. r²SCAN at 500 eV (PAW, Γ point, dipole correction) then relaxed it for up to 12 steps, towards 0.12 eV/Å. Atoms tagged 0 stayed where the potentials put them, and those tagged 2 moved as one body. The undoped stacks' and crystalline oxides' values were calculated beforehand in the DFT code, with the same PAW files. A threshold shift is the vacuum step of a blank, which is the same stack with a layer of HfO₂, less this stack's. The blank's layer has as many cations as this one. What HSE06 adds to the blank is taken from a blank with eight. No cell was tested for whether bonds still join the silica to the hafnia.", "check_against_measurements": "At this dose the method failed its check. With La, Al and Y, mean shifts from the blank were 0.165 V off, where predicting no shift gives 0.166, though the three came out in the measured order. From the stack with no layer, which wasn't the check's zero, they were 0.05 V off. The measured values were interpolated or scaled from other doses, and the other elements and quantities are unchecked at this one. Measured with Ta alone, in other stacks: about +0.1 V from a cap of unknown dose (Sato et al., VLSI Symposium 2008).", "limits": "There is no silicon channel, gate metal or fixed charge, and the layer was put at the interface by hand. The potentials have no explicit long-range electrostatics. PET-MAD's energies favour large dipoles more than r²SCAN's do, so it probably exaggerates differences between layers. The slab's free faces can set its gap. The melt's height is fixed by an assumed volume for each oxide, which the added thickness mostly repeats.", "note": "This is one small glass. Its step scatters from glass to glass by 0.6 to 1.2 V, depending on the layer, so only the mean of many is a prediction. A state's shares are as the DFT code divides it among the atoms, and another division would give other shares.", "zero_of_the_shifts": "The blank only adds HfO₂ to HfO₂, which should shift nothing, yet its vacuum step lies 0.21 ± 0.05 V from that of the stack with no layer, for an unknown cause. So the zero of these shifts is unsure by about that much, and those from the blank were mostly more negative than the measured ones.", "threshold_shift_of_all_cells_V": {"mean": -0.264, "standard_error": 0.068, "cells": 128, "mean_from_the_stack_with_no_layer": -0.051}, "r2SCAN": {"vacuum_step_hafnia_less_silica_eV": -1.422, "slab_gap_eV": 3.588, "highest_filled_state_shares": {"O": 0.95, "Si": 0.0, "Hf": 0.04, "Ta": 0.01}, "lowest_empty_state_shares": {"O": 0.36, "Si": 0.01, "Hf": 0.07, "Ta": 0.56}, "threshold_shift_V": -0.447, "largest_force_left_eV_per_angstrom": 0.108, "dopants": {"Ta": {"effective_coordination_number": 4.8, "oxygen_bond_angstrom": 1.928, "share_of_its_oxygens_on_Si": 0.28, "share_of_its_oxygens_on_Hf": 0.61}}, "Si_O_Si_bridges": 44, "oxygens_on_one_Si": 8, "O_O_bonds": 0}, "structure_from_the_learned_potentials": {"cell_angstrom": [10.5, 10.5, 28.0], "elements": "O O O O Si O O Si Si Si O O Si O O O O Si Si O O O O O Si Si O Si O O O O O Si Si Si O Si Si Si Si O O O O O O Si O O O O O O O O O O Si Si Si O O Si O O Si O O O Si O O O Hf O O Hf O O O Hf O O Hf O Hf Hf O O O O Hf Hf Hf O O O Hf Hf O O O O O O O Hf Hf Hf Hf O O Hf Hf O O O O Hf O O Hf Hf O Hf O Hf O O O Hf O O O O O O Hf O O O O O O O O Ta Ta O O Ta O O O Ta O O", "tags": "01001011111001110110111010011010100000000111001001101010000100000110111021211212122221222112111221122222221111111222111112112112121212122222121111111111111111", "positions_angstrom": [[6.782, 2.084, 7.404], [8.963, 8.756, 10.633], [2.41, 1.189, 8.201], [6.141, 0.869, 5.164], [2.367, 7.385, 11.5], [6.708, 7.78, 6.432], [5.718, 6.265, 11.917], [10.38, 1.049, 11.376], [0.115, 5.663, 9.691], [6.04, 9.575, 13.41], [2.316, 3.299, 12.022], [4.824, 8.987, 5.285], [7.979, 6.825, 6.85], [4.896, 2.254, 11.832], [4.992, 6.195, 9.313], [1.298, 6.668, 10.413], [10.348, 5.186, 8.086], [2.397, 0.365, 9.606], [8.282, 7.543, 9.772], [9.706, 1.882, 7.806], [1.31, 0.872, 10.673], [7.548, 9.306, 12.912], [9.157, 6.229, 10.215], [5.014, 4.557, 7.601], [5.125, 0.895, 11.018], [10.426, 5.354, 6.47], [1.465, 5.712, 6.018], [0.779, 3.744, 11.856], [2.126, 9.32, 9.226], [2.702, 5.34, 8.296], [0.421, 4.224, 10.368], [10.083, 3.88, 5.914], [10.372, 2.436, 12.184], [9.359, 0.531, 8.641], [7.016, 2.098, 5.791], [4.957, 0.007, 5.892], [5.346, 5.989, 5.342], [6.513, 0.741, 8.261], [1.21, 9.049, 7.924], [5.143, 7.518, 5.952], [9.977, 2.309, 6.26], [6.707, 7.795, 10.135], [9.957, 10.379, 12.448], [1.613, 0.027, 14.527], [9.336, 6.486, 5.975], [7.905, 10.429, 8.279], [3.8, 0.457, 10.279], [2.366, 6.455, 7.169], [0.948, 1.643, 5.925], [5.404, 10.263, 12.108], [6.193, 1.074, 9.814], [7.331, 5.355, 7.04], [1.705, 8.615, 12.348], [8.602, 1.874, 5.451], [4.005, 4.055, 10.286], [1.222, 7.476, 7.714], [6.362, 3.542, 5.391], [3.753, 7.246, 6.815], [2.174, 0.802, 6.605], [5.301, 7.085, 10.588], [5.979, 4.816, 6.321], [10.334, 9.829, 8.2], [5.356, 10.391, 7.49], [4.13, 4.898, 8.917], [1.809, 9.721, 6.577], [3.857, 7.844, 10.873], [3.908, 3.522, 11.86], [3.577, 0.885, 5.784], [9.306, 0.99, 10.185], [4.406, 4.268, 13.245], [8.951, 9.072, 12.213], [8.545, 7.534, 8.17], [7.664, 5.546, 21.009], [0.503, 1.394, 16.951], [2.412, 6.665, 21.306], [2.486, 6.934, 19.259], [2.859, 6.352, 12.685], [9.414, 1.414, 21.307], [7.417, 9.743, 17.063], [7.662, 8.072, 20.817], [0.73, 6.538, 17.424], [4.162, 4.082, 22.406], [4.154, 2.825, 20.823], [5.912, 8.038, 22.769], [2.412, 1.416, 21.307], [9.425, 1.55, 19.168], [5.914, 6.664, 21.301], [4.161, 9.331, 22.404], [2.415, 5.231, 22.836], [0.856, 3.235, 14.849], [4.598, 10.285, 17.203], [0.659, 8.072, 20.82], [0.733, 8.124, 18.762], [5.92, 5.979, 17.256], [3.971, 2.726, 18.595], [5.915, 5.23, 22.83], [0.66, 2.822, 20.825], [9.722, 3.938, 18.314], [4.258, 3.643, 15.369], [5.913, 1.414, 21.306], [9.413, 2.787, 22.778], [2.41, 8.039, 22.775], [5.912, 10.478, 22.833], [2.413, 10.48, 22.834], [4.162, 0.299, 21.014], [7.662, 2.822, 20.822], [5.887, 2.026, 19.011], [7.522, 8.381, 18.723], [7.805, 2.793, 18.608], [0.718, 2.58, 18.668], [4.122, 8.688, 18.675], [2.153, 4.095, 18.699], [5.918, 9.408, 19.199], [0.662, 9.327, 22.405], [7.663, 9.326, 22.403], [9.413, 10.477, 22.834], [9.752, 5.35, 15.573], [4.165, 7.186, 17.272], [6.022, 6.836, 19.128], [9.352, 0.106, 17.0], [4.445, 4.509, 17.621], [7.663, 0.297, 21.016], [4.672, 6.376, 13.543], [2.641, 5.728, 17.655], [9.412, 8.035, 22.772], [9.198, 5.707, 17.511], [1.218, 7.235, 14.761], [7.664, 4.08, 22.402], [2.215, 9.344, 18.456], [9.411, 5.229, 22.832], [5.527, 2.404, 16.248], [0.663, 4.079, 22.409], [2.442, 1.568, 19.231], [5.911, 2.79, 22.774], [5.246, 8.263, 13.875], [0.663, 0.296, 21.015], [0.664, 5.544, 21.016], [2.411, 2.789, 22.779], [9.414, 6.663, 21.303], [4.154, 8.074, 20.82], [9.562, 9.301, 18.479], [4.162, 5.548, 21.015], [6.109, 0.11, 14.674], [9.322, 6.86, 19.19], [9.973, 9.507, 15.489], [2.57, 5.049, 15.631], [9.705, 7.994, 13.134], [6.082, 0.572, 16.481], [1.833, 1.729, 15.345], [2.949, 2.453, 16.784], [0.401, 4.953, 12.887], [0.671, 8.856, 14.038], [7.656, 7.053, 17.078], [7.906, 1.634, 16.96], [5.374, 5.48, 15.289], [0.837, 5.267, 14.681], [3.355, 2.159, 14.357], [7.342, 4.57, 17.77]]}, "structure_after_r2SCAN": {"cell_angstrom": [10.5, 10.5, 28.0], "elements": "O O O O Si O O Si Si Si O O Si O O O O Si Si O O O O O Si Si O Si O O O O O Si Si Si O Si Si Si Si O O O O O O Si O O O O O O O O O O Si Si Si O O Si O O Si O O O Si O O O Hf O O Hf O O O Hf O O Hf O Hf Hf O O O O Hf Hf Hf O O O Hf Hf O O O O O O O Hf Hf Hf Hf O O Hf Hf O O O O Hf O O Hf Hf O Hf O Hf O O O Hf O O O O O O Hf O O O O O O O O Ta Ta O O Ta O O O Ta O O", "tags": "01001011111001110110111010011010100000000111001001101010000100000110111021211212122221222112111221122222221111111222111112112112121212122222121111111111111111", "positions_angstrom": [[6.782, 2.084, 7.404], [9.046, 8.661, 10.631], [2.41, 1.189, 8.201], [6.141, 0.869, 5.164], [2.373, 7.333, 11.408], [6.708, 7.78, 6.432], [5.718, 6.295, 11.968], [10.366, 1.001, 11.367], [0.119, 5.582, 9.681], [6.138, 9.496, 13.376], [2.369, 3.167, 11.932], [4.824, 8.987, 5.285], [7.979, 6.825, 6.85], [4.986, 2.223, 11.795], [5.033, 6.149, 9.341], [1.309, 6.59, 10.358], [10.348, 5.186, 8.086], [2.409, 0.348, 9.604], [8.315, 7.48, 9.773], [9.706, 1.882, 7.806], [1.282, 0.828, 10.639], [7.595, 9.011, 12.888], [9.159, 6.14, 10.204], [5.014, 4.557, 7.601], [5.157, 0.842, 11.016], [10.426, 5.354, 6.47], [1.465, 5.712, 6.018], [0.835, 3.655, 11.763], [2.157, 9.306, 9.203], [2.702, 5.34, 8.296], [0.466, 4.107, 10.265], [10.083, 3.88, 5.914], [10.401, 2.39, 12.179], [9.359, 0.531, 8.641], [7.016, 2.098, 5.791], [4.957, 0.007, 5.892], [5.346, 5.989, 5.342], [6.513, 0.741, 8.261], [1.21, 9.049, 7.924], [5.143, 7.518, 5.952], [9.977, 2.309, 6.26], [6.748, 7.748, 10.142], [9.945, 10.323, 12.431], [1.769, 0.201, 14.104], [9.336, 6.486, 5.975], [7.905, 10.429, 8.279], [3.784, 0.434, 10.343], [2.366, 6.455, 7.169], [0.948, 1.643, 5.925], [5.538, 10.209, 12.07], [6.186, 1.057, 9.798], [7.331, 5.355, 7.04], [1.766, 8.642, 12.13], [8.602, 1.874, 5.451], [4.021, 3.986, 10.227], [1.222, 7.476, 7.714], [6.362, 3.542, 5.391], [3.753, 7.246, 6.815], [2.174, 0.802, 6.605], [5.343, 7.052, 10.603], [5.979, 4.816, 6.321], [10.334, 9.829, 8.2], [5.356, 10.391, 7.49], [4.13, 4.898, 8.917], [1.809, 9.721, 6.577], [3.875, 7.766, 10.852], [3.956, 3.452, 11.781], [3.577, 0.885, 5.784], [9.279, 0.97, 10.19], [4.446, 4.274, 13.104], [9.033, 8.935, 12.22], [8.545, 7.534, 8.17], [8.186, 5.448, 20.677], [0.941, 1.413, 16.618], [2.934, 6.567, 20.974], [3.014, 6.943, 18.94], [2.78, 6.292, 12.664], [9.936, 1.316, 20.975], [7.859, 9.772, 16.895], [8.184, 7.974, 20.485], [1.224, 6.467, 17.165], [4.684, 3.984, 22.074], [4.676, 2.727, 20.491], [6.434, 7.94, 22.437], [2.934, 1.318, 20.975], [9.952, 1.491, 18.806], [6.436, 6.566, 20.969], [4.683, 9.233, 22.072], [2.937, 5.133, 22.504], [1.411, 3.45, 14.557], [4.986, 10.347, 17.108], [1.181, 7.974, 20.488], [1.19, 8.081, 18.44], [6.419, 5.926, 16.951], [4.527, 2.636, 18.237], [6.437, 5.132, 22.498], [1.182, 2.724, 20.493], [10.233, 3.899, 17.992], [4.599, 3.615, 15.168], [6.435, 1.316, 20.974], [9.935, 2.688, 22.446], [2.932, 7.94, 22.443], [6.434, 10.38, 22.5], [2.935, 10.382, 22.502], [4.684, 0.201, 20.682], [8.184, 2.724, 20.49], [6.44, 1.902, 18.72], [8.011, 8.286, 18.426], [8.346, 2.799, 18.319], [1.318, 2.607, 18.323], [4.541, 8.632, 18.396], [2.667, 4.124, 18.521], [6.377, 9.245, 18.912], [1.184, 9.229, 22.072], [8.185, 9.228, 22.071], [9.935, 10.379, 22.502], [10.27, 5.49, 15.239], [4.685, 7.164, 16.978], [6.567, 6.672, 18.835], [9.772, 0.174, 16.907], [4.907, 4.496, 17.361], [8.185, 0.199, 20.684], [4.688, 6.371, 13.602], [3.131, 5.702, 17.391], [9.934, 7.937, 22.44], [9.688, 5.662, 17.164], [1.628, 7.457, 14.646], [8.186, 3.982, 22.07], [2.639, 9.31, 18.111], [9.933, 5.131, 22.5], [5.776, 2.379, 16.248], [1.185, 3.981, 22.077], [2.976, 1.515, 18.892], [6.433, 2.692, 22.442], [5.228, 8.274, 13.892], [1.185, 0.198, 20.682], [1.186, 5.446, 20.684], [2.933, 2.691, 22.447], [9.936, 6.565, 20.97], [4.676, 7.976, 20.488], [10.007, 9.25, 18.287], [4.684, 5.45, 20.683], [6.384, 0.08, 14.579], [9.805, 6.772, 18.859], [10.326, 9.56, 15.395], [3.113, 5.277, 15.274], [9.898, 7.938, 13.132], [6.496, 0.568, 16.378], [2.138, 1.817, 15.027], [3.181, 2.652, 16.54], [0.508, 4.951, 12.678], [0.874, 8.962, 13.878], [8.131, 7.023, 16.744], [8.326, 1.669, 16.672], [5.81, 5.384, 15.007], [1.328, 5.486, 14.281], [3.82, 2.013, 14.246], [7.852, 4.514, 17.405]]}, "run_times": ["melt and quench of 2 cells with the learned potential PET-MAD, 64 runs (158 atoms): 1,997 to 5,531 s each on 4 vCPUs (AMD EPYC, Intel Xeon).", "r²SCAN relaxation, 128 runs (158 atoms): 118 to 1,079 s each on 16 vCPUs (AMD EPYC, Intel Xeon).", "HSE06 single point, 4 runs (158 atoms): 459 to 984 s each on 16 vCPUs (AMD EPYC, Intel Xeon)."]}